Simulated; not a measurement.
{"step": "Ti(N(CH3)2)3(Cp)* + H* → Ti(N(CH3)2)3* + CpH*", "abbreviations": {"CpH": "cyclopentadiene, C5H6", "Cp": "cyclopentadienyl, C5H5"}, "face": "Al₃Ti(110)", "about": "Part of a network of reactions for the thermal atomic layer deposition of Al3Ti on itself. The slab was cut from the crystal at rev-vdW-DF2's lattice (a = 3.833, c = 8.610 Å), and is 8.1 Å thick, with its lowest 57% of atoms held and Al outermost. In rev-vdW-DF2 it had the lowest surface energy of 23 endings of 9 low-index faces that aren't polar, each in its smallest cell, at chemical potentials midway between those of the film's equilibria with its two neighbouring solids. In rev-vdW-DF2's tests of this slab with Cl, CO and an adatom, a finer k-mesh than the energies' moved an energy of adsorption by up to 0.03 eV (1.9%), a wider cell (where the site was the same) by 0.007 eV (0.5%), and more held layers by 0.07 eV (4.5%), where the percentages are of those energies' mean size.", "method": "Plane-wave PAW DFT in our DFT code. rev-vdW-DF2 made the structures and vibrations, from starts that learned potentials proposed, and r²SCAN+rVV10, optB88-vdW and RPBE are single points on those structures. optB88-vdW is close kin to rev-vdW-DF2, so their agreement shows little, and RPBE has no dispersion, so it binds large fragments too weakly. A star marks what is adsorbed. Each fragment is alone in its cell on a clean face, where a film that grows is crowded and rough. Energies are electronic, with no zero-point energy unless they say so. The slab is Al88Ti24, with its lowest 64 atoms held, in a cell of 1.87 nm² by 27.5 Å, with a dipole correction. Its k-mesh is 2×2 shifted for structures and 2×2 shifted for energies, which are extrapolated from a Gaussian smearing of 0.2 eV. Each energy had a search for lower electronic states. rev-vdW-DF2's also tested for a magnet, and the other methods have spin only where it found one. Wavenumbers are with the slab held still, so by the reduced mass the stretch of a bond to one of its atoms is too low, by up to about half where that atom is much the lighter. Reactants and products are each at their lowest found, and apart, from runs that aren't among those timed here. For a metal complex that any cycle doses, a whole silane, H2, O2, O3 and N2O, that is only among the forms in which it lands from the gas. Atoms count as bonded within 1.22 times the sum of their covalent radii plus 0.1 Å, and hollows of different stacking aren't told apart.", "search": "The learned potential PET-MAD began 64 scans, and refined the lowest. Another learned potential climbed from 32 copies of the lowest tops. DFT tried 3 of the lowest paths, and a lower one may exist. Moves between sites and conformers are taken to be faster than the step. One calculator jumped between all these structures, which is the likely cause of any warning on its trajectory's energy.", "known_errors": ["Against 15 barriers of small molecules on Ru, Rh, Ir and NiAl, derived from measurements (three are those of functionals that match molecular beams, one of them RPBE), the mean absolute error was 0.41 eV (46% of the mean size) in rev-vdW-DF2, 0.50 (55%) in r²SCAN+rVV10, 0.35 (39%) in optB88-vdW and 0.16 (18%) in RPBE. On average rev-vdW-DF2 put the 7 from the gas 0.56 eV (77%) too low, the 5 splittings on the surface 0.29 eV (31%) too low and the 3 recombinations 0.28 eV (22%) too high. In rev-vdW-DF2, 29 differences between them of over 0.2 eV (0.87 on average) were 58% off, and 86% had the right sign. So rev-vdW-DF2 missed our pass mark (0.2 eV and 25%, with differences under 50% off and 85% right in sign). RPBE met it. Trends between faces are barely tested. No measured case had a halogen, a precursor or a large ligand, or was on Mo or a silicide.", "In all 26 whole reactions that were checked against tabulated enthalpies (of metal halides, carbonyls and RuO₄), all four methods put the way from the gaseous precursor to the film too far uphill, by a mean 1.6 to 1.9 eV a molecule (47% to 57% of the mean size). Their spread doesn't show this error, and how it's shared among the steps is unknown.", "A random 162 steps were searched again on PET-MAD alone, about three times as hard and from another seed. In rev-vdW-DF2 its top was over 0.1 eV lower (about 14% of a typical barrier) in 24, and that much higher in 11. Only 10 of the lower ones were converged saddles that lead to the products, and those were at most 0.5 eV lower.", "As a test of the program alone, VASP made r²SCAN+rVV10 single points on the same structures for 1099 steps of smaller fragments without spin. Its barriers differed from our DFT code's by a mean 0.004 eV (0.6% of their mean size), and by at most 0.03."], "outcome": "On the lowest proposed path DFT couldn't converge this step's saddle, so the barrier is only an estimate, which may be too high or too low. The top is no stationary point: DFT relaxed it with its reacting coordinates held where PET-MAD's path was highest, and with springs on any other bond within the adsorbate that was about to part. Its distances from the slab were held too, as a first relaxation slid away from that point or was otherwise unsound. ", "reaction_energy_eV": {"rev-vdW-DF2": -0.77, "r²SCAN+rVV10": -0.78, "optB88-vdW": -0.71, "RPBE": -0.62, "range": "0.16 eV, 22% of their mean size (0.07 eV without RPBE)", "signs": "agree"}, "in_rev-vdW-DF2": {"apart": {"Ti(N(CH3)2)3(Cp)*": "N to 1 Al", "H*": "H to 2 Al and 1 Ti", "Ti(N(CH3)2)3*": "Ti to 4 Al and 1 Ti; N to 1 Al (×2)", "CpH*": "C to 1 Al (×2)"}, "at_the_top": {"bonds_to_the_slab_Å": {"Ti1–Al(s)": [2.93, 2.98], "N6–Al(s)": [2.03], "N15–Al(s)": [2.04], "C31–Al(s)": [2.23], "C33–Al(s)": [2.12], "H39–Ti(s)": [1.8], "H39–Al(s)": [1.82, 1.91]}, "own_bonds_Å": {"Ti1–N6": 2.09, "C2–N6": 1.47, "Ti1–C7": 2.45, "N6–C7": 1.46, "Ti1–H9": 2.1, "Ti1–N15": 2.1, "C11–N15": 1.47, "N15–C16": 1.48, "Ti1–N24": 1.9, "C20–N24": 1.44, "Ti1–C25": 2.67, "N24–C25": 1.46, "C29–C31": 1.42, "C31–C33": 1.47, "C33–C35": 1.43, "C29–C37": 1.42, "C35–C37": 1.4}, "bader_charge_e": -2.21, "bader_charges_e": {"Ti1": 1.53, "C2": 0.31, "N6": -1.35, "C7": 0.23, "C11": 0.3, "N15": -1.37, "C16": 0.26, "C20": 0.36, "N24": -1.11, "C25": 0.3, "C29": -0.07, "C31": -0.37, "C33": -0.45, "C35": -0.04, "C37": -0.06}, "work_function_eV": {"clean": 4.31, "with_it": 3.32}, "d_band_centre_of_the_bonded_atoms_when_clean_eV": 1.23, "moment_of_the_cell_μB": 1.15, "largest_move_of_a_slab_atom_Å": 0.25}}, "notes": ["Ti(N(CH3)2)3(Cp)* is taken as it lands from the gas, with no full bond from its Ti to the slab. A form with one may be much lower, and may be the one in which it lands on another face.", "Whatever has over nine atoms other than H is in a wider cell than the rest. Each energy is taken against its own cell's clean slab."], "doubts": ["Some of these results are doubtful; see the notes after them."], "notes_on_the_results": {"doubts": ["The top has a moment in r²SCAN+rVV10 that differs from rev-vdW-DF2's by over 2 μB, so that energy may include the slab's own magnetism."]}, "run_times": ["a search for a fragment's poses with the learned potential PET-MAD (150 atoms): 1,483 s on 16 vCPUs (AMD EPYC).", "a search for a step's saddles with the learned potential PET-MAD (151 atoms): 6,512 s on 16 vCPUs (AMD EPYC).", "rev-vdW-DF2 search for a saddle and its ends in our DFT code, with the learned potential PET-MAD choosing the steps (151 atoms): 12,202 s on 16 vCPUs (Intel Xeon).", "rev-vdW-DF2 relaxation of a slab in our DFT code (112 atoms): 39 s on 16 vCPUs (AMD EPYC).", "rev-vdW-DF2 single point on a slab in our DFT code, with a search for lower electronic states, 3 runs (112 to 151 atoms): 21 to 232 s each on 16 vCPUs (AMD EPYC).", "r²SCAN+rVV10 single point on a slab in our DFT code, with a search for lower electronic states, 2 runs (112 to 151 atoms): 121 to 3,239 s each on 16 vCPUs (AMD EPYC, Intel Xeon).", "optB88-vdW single point on a slab in our DFT code, with a search for lower electronic states, 2 runs (112 to 151 atoms): 41 to 720 s each on 16 vCPUs (AMD EPYC, Intel Xeon).", "RPBE single point on a slab in our DFT code, with a search for lower electronic states, 2 runs (112 to 151 atoms): 27 to 208 s each on 16 vCPUs (AMD EPYC, Intel Xeon).", "searches for saddles and their ends with a learned potential, and not DFT (151 atoms): 32 s on one shared H100.", "rev-vdW-DF2 relaxation of a held top in our DFT code, with the learned potential PET-MAD choosing the steps (151 atoms): 357 s on 16 vCPUs (AMD EPYC).", "rev-vdW-DF2 force constants of an adsorbate by finite differences in our DFT code, 7 runs (151 atoms): 1,440 to 4,687 s each on 16 vCPUs (AMD EPYC, Intel Xeon)."]}